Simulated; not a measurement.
{"formula": "SrIrGe3", "space_group": "I4mm", "property": "surface energy and work function", "of": {"face": "(0 0 1)", "terminations": ["half a plane of Sr, with Ge at 0.89 Å beneath it as cut", "half a plane of Sr, with Ir at 1.52 Å beneath it as cut"]}, "method": {"name": "r²SCAN on a slab", "program": "dft", "known_error": "In our r²SCAN tests, work functions were 0.2 eV too low on average and up to 0.7 (37 faces of 16 crystals), and five elements' mean surface energies within 21% of measurement; compounds' are untested."}, "notes": ["The surface stress is rough: in our test on one face of a metal, it went from 0.8 to 1.9 N/m with the mesh and the thickness.", "The cut leaves half of one plane on each side, and a face that ends in a whole plane can have very different values.", "The cut breaks 29.9 Sr–Ge (3.29 to 3.40 Å), 12.5 Sr–Ir (3.51 to 3.53 Å) and 5.0 Ir–Ge (2.40 Å) bonds per nm², for the two new faces together.", "The slab's two sides differ, so its energy and stress are their means, and any pair of numbers is in the order of the terminations.", "The slab is bare and stoichiometric. A learned potential (PET-OMat) chose its cut and starting positions, from which r²SCAN relaxed it, with its middle held. A reconstruction may have been missed, and no other thickness was tried.", "The values leave out spin–orbit coupling."], "structure": {"cell": {"a": 4.48, "c": 10.097}, "sites": [["Sr", "2a", 0, 0, 0], ["Ir", "2a", 0, 0, 0.3499], ["Ge", "2a", 0, 0, 0.5879], ["Ge", "4b", 0, 0.5, 0.2462]], "relaxed_in": "r²SCAN", "starting_structure": "a calculated one from the Materials Project", "slab": {"atoms": 30, "thickness_A": 15.1, "surface_cell": {"a": 6.34, "b": 6.34, "gamma": 90.0}}}, "values": {"mean_surface_energy_J_per_m2": 1.3, "work_function_eV": [2.62, 2.25], "mean_tensile_surface_stress_averaged_over_directions_N_per_m": 0.7, "outer_atoms_move_out_from_slab_middle_A": [{"Sr": -0.18}, {"Sr": -0.31}]}, "ground_state": {"method": "r²SCAN", "program": "dft", "energy_above_hull_meV_per_atom": 0, "magnetic_order": "none"}, "notes_on_the_results": {"notes": ["Another cut of this face gives 1.36 J/m², as the mean of its two sides.", "Another cut of this face gives 1.24 J/m², as the mean of its two sides."]}, "run_times": {"this_property": ["The learned potential PET-OMat, first guess at the structure, which DFT may not use (5 atoms): 13 s on 4 vCPUs (AMD EPYC).", "The learned potential PET-OMat, screening and relaxations of candidate slabs, 3 runs (at most 112 atoms): from 27 s (1 face) to 2.3 min (12 faces) on 16 vCPUs (AMD EPYC), summing to 3.4 min.", "r²SCAN relaxation in a fixed cell, 6 runs (cell with vacuum): from 14 s (15 atoms, 81 k-points, 4 steps) to 3.4 min (40 atoms, 35 k-points, 7 steps) on 16 vCPUs (AMD EPYC), summing to 7.6 min.", "r²SCAN single point, 8 runs: from 28 s (10 atoms, 1,053 k-points) to 2.5 min (40 atoms, 70 k-points, cell with vacuum) on 16 vCPUs (AMD EPYC), summing to 9.3 min.", "r²SCAN single point, 3 runs: from 29 s (5 atoms, 13×13×13 k-mesh) to 88 s (5 atoms, 2,704 k-points) on 4 vCPUs (AMD EPYC), summing to 2.9 min.", "Together these used 5.6 vCPU-hours.", "These runs were for 6 cuts of its faces together."]}}